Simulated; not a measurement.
{"material": "amorphous Ge₀.₇Al₀.₃O₁.₈₅ on GaN", "family": "amorphous insulators on GaN and silicon carbide", "design": {"channel": "GaN", "host": "Ge", "guest": "Al", "share": 0.3, "nitrogen": 0}, "what": "one cell of amorphous Ge₀.₇Al₀.₃O₁.₈₅", "formula": "Al12Ge28O74", "method": "Quenched from the melt with the learned potential PET-MAD, which also gave the vibrations, and relaxed with its cell in r²SCAN (our DFT code). The gap with vibrations is from one snapshot, so its difference from the gap at rest is noisy. A gap is at Γ. It passes over one filled level for every 20 anions, and up to as many empty ones that are spread over fewer than ten atoms. The optical permittivity is from r²SCAN in VASP.", "check_against_measurements": {"summary": "Barriers for holes were compared with 18 photoemission values from three groups, mostly of simple oxides on GaN. A change of insulator within one group's values was 0.63 eV off, against 1.03 eV for predicting no change, but among the metal oxides alone it was hardly better than predicting no change. Barriers for electrons failed the same check (1.6 eV off, no better than no change), and oxynitrides, the interface's own dipole and the other properties are unchecked.", "properties": {"barrier for holes": {"bar": "missed, with an error in a change of 0.63 eV, where 0.5 was allowed and predicting no change gives 1.03", "least_change_taken_as_resolved": "0.65 eV"}}, "failed": {"barrier for electrons": "an error in a change of 1.63 eV, against a bar of 0.50 and 1.60 for predicting no change"}}, "known_limit": "Against 12 measured cases on GaN and SiC, ten of this method's conduction edges were within about 0.8 eV, as often high as low. MgO's was about 3 eV too low, and that of an oxide of Al and Ti 1.5 eV too high. So a change in the barrier for electrons between insulators was no better than predicting none.", "caveats": ["By our own rule, a cell is partly crystallised if its cations' strongest Bragg peak is over half a perfect crystal's. Glassy ones have 0.15 to 0.4 of it, and some lie between.", "The hybrid's gaps of these glasses can miss those of real films by about 2 eV either way. Silica's is 9.9 eV against a measured 8.9 (Afanas'ev and Stesmans, 2000), and MgO's barriers on GaN are 2.3 eV for holes and 0.1 for electrons, against a measured 1.2 and 2.8 (Supardan and colleagues, 2019)."], "quench_ps": 14.7, "partly_crystallised": false, "density_g_cm3": 3.589, "optical_permittivity_zz": 2.677, "gap_ev": {"r2scan": 3.448, "hse06": 4.631, "dielectric_dependent_pbe0": 6.688, "dielectric_dependent_pbe0_with_vibrations": 6.55}, "cations": {"Al": {"anions_around": 4.583, "median_bond_angstrom": 1.808}, "Ge": {"anions_around": 4.107, "median_bond_angstrom": 1.752}}, "largest_force_left_ev_angstrom": 0.119, "structure_from_learned_potential": {"lattice_angstrom": [[11.902, 0.0, 0.0], [0.0, 11.902, 0.0], [0.0, 0.0, 11.902]], "sites_fractional": [["Al", 0.6072, 0.1175, 0.6254], ["O", 0.7125, 0.217, 0.1701], ["O", 0.6905, 0.4378, 0.0838], ["O", 0.4574, 0.3169, 0.7854], ["O", 0.5902, 0.2607, 0.9766], ["O", 0.8397, 0.4516, 0.6008], ["Al", 0.4734, 0.3385, 0.642], ["Al", 0.5714, 0.03, 0.2102], ["O", 0.9251, 0.5708, 0.7834], ["Ge", 0.8016, 0.1182, 0.2357], ["O", 0.157, 0.6902, 0.3901], ["O", 0.7248, 0.6385, 0.6644], ["Ge", 0.3648, 0.5632, 0.9298], ["Ge", 0.8587, 0.111, 0.5824], ["O", 0.4409, 0.47, 0.4399], ["O", 0.3012, 0.4359, 0.9531], ["O", 0.4759, 0.1519, 0.2627], ["Ge", 0.1069, 0.9793, 0.9584], ["O", 0.6183, 0.1396, 0.7696], ["O", 0.3605, 0.9044, 0.026], ["Ge", 0.3136, 0.3963, 0.4534], ["Al", 0.0401, 0.5172, 0.6995], ["O", 0.4964, 0.398, 0.2238], ["O", 0.3191, 0.1061, 0.6965], ["Al", 0.1807, 0.3798, 0.8965], ["Ge", 0.4627, 0.985, 0.9723], ["O", 0.8434, 0.2876, 0.981], ["O", 0.5647, 0.0268, 0.0644], ["O", 0.8604, 0.8051, 0.5749], ["O", 0.4975, 0.206, 0.5729], ["O", 0.409, 0.1183, 0.9071], ["O", 0.6963, 0.5441, 0.8655], ["O", 0.0994, 0.0404, 0.3581], ["O", 0.2025, 0.2667, 0.7972], ["Ge", 0.4517, 0.5187, 0.2993], ["Ge", 0.7066, 0.4995, 0.5767], ["O", 0.0389, 0.716, 0.9315], ["O", 0.9242, 0.0653, 0.167], ["O", 0.8581, 0.0255, 0.7084], ["Ge", 0.1817, 0.6135, 0.5103], ["Ge", 0.9679, 0.4814, 0.2674], ["O", 0.9681, 0.433, 0.4035], ["Ge", 0.3735, 0.0376, 0.311], ["O", 0.5082, 0.9987, 0.6152], ["O", 0.7354, 0.7542, 0.2815], ["O", 0.888, 0.79, 0.1014], ["Ge", 0.5262, 0.2119, 0.8559], ["Al", 0.1227, 0.0539, 0.5007], ["O", 0.5356, 0.6363, 0.2886], ["O", 0.8591, 0.5784, 0.2433], ["Al", 0.2679, 0.795, 0.0569], ["Ge", 0.1736, 0.8983, 0.709], ["Ge", 0.2178, 0.158, 0.1302], ["Ge", 0.5331, 0.8919, 0.7158], ["O", 0.035, 0.8481, 0.7234], ["Ge", 0.3535, 0.6956, 0.6987], ["O", 0.2902, 0.6777, 0.9732], ["O", 0.3222, 0.3492, 0.5961], ["Ge", 0.9309, 0.9133, 0.6464], ["Ge", 0.8037, 0.6897, 0.167], ["Al", 0.9459, 0.3711, 0.5328], ["O", 0.8901, 0.1716, 0.3462], ["Ge", 0.7931, 0.6327, 0.8043], ["O", 0.9141, 0.2393, 0.5793], ["O", 0.3243, 0.2583, 0.1158], ["O", 0.0822, 0.327, 0.9895], ["O", 0.3126, 0.5333, 0.2596], ["O", 0.5173, 0.9151, 0.8559], ["O", 0.8187, 0.7645, 0.8633], ["O", 0.1816, 0.1102, 0.991], ["O", 0.1882, 0.9426, 0.5745], ["O", 0.4966, 0.5607, 0.9979], ["O", 0.0817, 0.6249, 0.613], ["O", 0.9345, 0.5114, 0.0067], ["O", 0.2676, 0.7997, 0.7588], ["O", 0.4765, 0.9411, 0.2823], ["Ge", 0.0141, 0.12, 0.2755], ["O", 0.0894, 0.5475, 0.2124], ["O", 0.3127, 0.6522, 0.5655], ["Ge", 0.7191, 0.7767, 0.5952], ["Ge", 0.9301, 0.8064, 0.961], ["O", 0.2729, 0.0437, 0.2049], ["O", 0.9352, 0.3631, 0.185], ["O", 0.1483, 0.1857, 0.5532], ["O", 0.0655, 0.3897, 0.6311], ["O", 0.3311, 0.0605, 0.4468], ["O", 0.6774, 0.8718, 0.6954], ["O", 0.1749, 0.0024, 0.8217], ["O", 0.3151, 0.2908, 0.3514], ["O", 0.2526, 0.7467, 0.1927], ["O", 0.702, 0.0211, 0.271], ["O", 0.6969, 0.5525, 0.4399], ["Al", 0.3921, 0.0931, 0.5759], ["Ge", 0.9537, 0.3695, 0.0394], ["O", 0.721, 0.1042, 0.5387], ["O", 0.4811, 0.7632, 0.6729], ["O", 0.1433, 0.8744, 0.045], ["O", 0.6291, 0.7687, 0.4825], ["Ge", 0.652, 0.6752, 0.3702], ["O", 0.9713, 0.0117, 0.5359], ["Ge", 0.4077, 0.2826, 0.2346], ["Al", 0.2687, 0.1312, 0.829], ["Ge", 0.6404, 0.5488, 0.0037], ["Al", 0.0171, 0.5772, 0.9102], ["O", 0.1926, 0.4751, 0.4556], ["O", 0.1033, 0.2119, 0.2008], ["O", 0.6976, 0.6665, 0.0678], ["O", 0.1139, 0.4979, 0.8296], ["Al", 0.1812, 0.2877, 0.647], ["O", 0.5919, 0.4259, 0.6209], ["O", 0.9638, 0.9491, 0.9326], ["Ge", 0.7127, 0.2973, 0.0479], ["Ge", 0.2003, 0.6331, 0.2597], ["O", 0.3796, 0.5785, 0.7808]]}, "structure_after_r2scan": {"lattice_angstrom": [[11.042, -0.237, -0.317], [-0.237, 12.236, 0.279], [-0.317, 0.279, 12.148]], "sites_fractional": [["Al", 0.6466, 0.1076, 0.6397], ["O", 0.7397, 0.2161, 0.1694], ["O", 0.6661, 0.4248, 0.0781], ["O", 0.4636, 0.3025, 0.7867], ["O", 0.5944, 0.2221, 0.9883], ["O", 0.8835, 0.4501, 0.6713], ["Al", 0.5049, 0.328, 0.6505], ["Al", 0.4979, 0.0136, 0.2264], ["O", 0.9694, 0.6235, 0.7814], ["Ge", 0.7775, 0.0907, 0.2306], ["O", 0.1868, 0.6888, 0.3693], ["O", 0.749, 0.6331, 0.6772], ["Ge", 0.372, 0.5676, 0.9216], ["Ge", 0.8468, 0.1461, 0.4839], ["O", 0.4838, 0.4527, 0.4384], ["O", 0.3353, 0.4304, 0.9299], ["O", 0.4209, 0.1382, 0.2691], ["Ge", 0.1123, 0.9895, 0.9673], ["O", 0.6501, 0.1633, 0.7724], ["O", 0.3547, 0.8407, 0.9473], ["Ge", 0.3364, 0.4004, 0.4554], ["Al", 0.034, 0.5064, 0.6855], ["O", 0.5095, 0.3655, 0.2327], ["O", 0.2916, 0.141, 0.6761], ["Al", 0.1957, 0.38, 0.8811], ["Ge", 0.4475, 0.9555, 0.9598], ["O", 0.8451, 0.3168, 0.9691], ["O", 0.4954, 0.9966, 0.0865], ["O", 0.8155, 0.8368, 0.5587], ["O", 0.52, 0.2051, 0.5834], ["O", 0.4081, 0.0949, 0.8859], ["O", 0.7206, 0.5447, 0.8813], ["O", 0.1055, 0.0306, 0.3748], ["O", 0.2028, 0.2646, 0.7993], ["Ge", 0.4965, 0.49, 0.2973], ["Ge", 0.7528, 0.4945, 0.609], ["O", 0.0735, 0.748, 0.9531], ["O", 0.9027, 0.0191, 0.1855], ["O", 0.752, 0.0041, 0.6972], ["Ge", 0.1925, 0.6202, 0.4991], ["Ge", 0.9933, 0.4752, 0.2655], ["O", 0.0069, 0.3978, 0.3847], ["Ge", 0.2867, 0.0429, 0.3246], ["O", 0.5137, 0.0106, 0.6367], ["O", 0.7697, 0.7487, 0.3048], ["O", 0.9226, 0.7879, 0.1223], ["Ge", 0.5399, 0.1981, 0.8555], ["Al", 0.1304, 0.0691, 0.5163], ["O", 0.6186, 0.5784, 0.2823], ["O", 0.9009, 0.5873, 0.2748], ["Al", 0.2331, 0.7765, 0.0237], ["Ge", 0.1309, 0.8939, 0.722], ["Ge", 0.1575, 0.2152, 0.0919], ["Ge", 0.5282, 0.902, 0.7361], ["O", 0.9745, 0.8896, 0.7344], ["Ge", 0.3186, 0.7218, 0.7092], ["O", 0.2435, 0.6375, 0.9569], ["O", 0.3474, 0.3481, 0.5935], ["Ge", 0.8694, 0.9477, 0.6391], ["Ge", 0.8329, 0.6899, 0.1916], ["Al", 0.0211, 0.3309, 0.5116], ["O", 0.8844, 0.1363, 0.343], ["Ge", 0.8229, 0.6373, 0.8194], ["O", 0.8794, 0.2712, 0.535], ["O", 0.2965, 0.2822, 0.1198], ["O", 0.1015, 0.3335, 0.9965], ["O", 0.3588, 0.5405, 0.2551], ["O", 0.5662, 0.938, 0.8706], ["O", 0.82, 0.7603, 0.8886], ["O", 0.1638, 0.1288, 0.9757], ["O", 0.1671, 0.9527, 0.5984], ["O", 0.5059, 0.5948, 0.0005], ["O", 0.0716, 0.6065, 0.581], ["O", 0.983, 0.5362, 0.9831], ["O", 0.1742, 0.7586, 0.7511], ["O", 0.3824, 0.9399, 0.2998], ["Ge", 0.028, 0.0881, 0.2548], ["O", 0.125, 0.527, 0.2057], ["O", 0.3168, 0.6802, 0.5743], ["Ge", 0.6946, 0.7529, 0.5989], ["Ge", 0.9369, 0.8092, 0.98], ["O", 0.1888, 0.0845, 0.2031], ["O", 0.9214, 0.3977, 0.1618], ["O", 0.1218, 0.2135, 0.5335], ["O", 0.1017, 0.3866, 0.627], ["O", 0.3012, 0.0803, 0.467], ["O", 0.611, 0.7926, 0.7036], ["O", 0.1746, 0.9966, 0.8277], ["O", 0.2988, 0.3026, 0.356], ["O", 0.2647, 0.729, 0.1574], ["O", 0.6515, 0.0174, 0.2693], ["O", 0.7745, 0.5439, 0.473], ["Al", 0.4006, 0.1049, 0.5839], ["Ge", 0.9635, 0.4018, 0.0262], ["O", 0.7017, 0.1053, 0.5046], ["O", 0.3785, 0.8551, 0.7157], ["O", 0.1841, 0.9087, 0.0626], ["O", 0.6146, 0.7083, 0.4818], ["Ge", 0.7031, 0.6444, 0.3877], ["O", 0.9504, 0.0456, 0.5498], ["Ge", 0.385, 0.276, 0.2427], ["Al", 0.2629, 0.1306, 0.8203], ["Ge", 0.655, 0.5522, 0.0103], ["Al", 0.0864, 0.6102, 0.8958], ["O", 0.2245, 0.4917, 0.4497], ["O", 0.0301, 0.2139, 0.1724], ["O", 0.7295, 0.6535, 0.0856], ["O", 0.1275, 0.4932, 0.8136], ["Al", 0.2104, 0.278, 0.649], ["O", 0.6215, 0.425, 0.6372], ["O", 0.9582, 0.9524, 0.9538], ["Ge", 0.7167, 0.2965, 0.0486], ["Ge", 0.2334, 0.6268, 0.2501], ["O", 0.3953, 0.6211, 0.7861]]}, "run_times": ["r²SCAN and HSE06 on the channel's crystal in our DFT code (4 atoms): 11 s on 16 vCPUs (Intel Xeon).", "melt, quench and vibrations of the glass with PET-MAD, 6 runs (114 atoms): 1,152 to 2,386 s each on 4 vCPUs (AMD EPYC, Intel Xeon).", "r²SCAN relaxation of the glass in our DFT code, 6 runs (114 atoms): 178 to 1,010 s each on 16 vCPUs (Intel Xeon).", "levels of the glass in our DFT code, once with HSE06 and twice with dielectric-dependent PBE0, 6 runs (114 atoms): 486 to 1,150 s each on 16 vCPUs (AMD EPYC, Intel Xeon).", "melt and quench of the insulator on the channel with PET-MAD, 10 runs (291 atoms): 1,001 to 6,511 s each on 16 vCPUs (AMD EPYC, Intel Xeon).", "r²SCAN relaxation of the stack in our DFT code, 10 runs (381 atoms): 354 to 952 s each on 16 vCPUs (AMD EPYC, Intel Xeon)."]}